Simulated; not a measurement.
{"formula": "CuIn", "space_group": "P6/mmm", "property": "orbital make-up of the electronic states", "method": {"name": "r²SCAN, with Löwdin's projections of the states", "program": "our DFT code", "known_error": "In our tests on 61 crystals, our DFT code and VASP agreed within 0.05 eV on a centre and 1 point on a share nine times in ten, but another choice of orbitals often changes a share by 10 to 60% of itself, and typically moves a centre by 0.1 eV, or by 0.3 for an early metal's d and 0.7 for a metal's p."}, "notes": ["Our DFT code projects the states on free atoms' orbitals, made orthogonal by Löwdin's method, and our own script averages over energy, so counts and shares are approximate.", "A shell's centre is the mean energy of the middle 80% of its filled states, over all its element's atoms, and its marks are the means around their 10% and 90% points. Its count includes its share of the bonds, so a formally empty shell has one too.", "Energies are from the Fermi level, and states are counted down to −12 eV, or −17 for In 5s and In 5p. A shell may have gaps between its marks, so its centre is a mean and needn't be a level. Weight in a distant band can pull a mark far out, and the centre too.", "Densities of states are of both spins, and are converged to about 5%, except beside narrow peaks and in dips. Those at the Fermi level are averaged over about 0.1 eV, so beside a steep edge they take in its tail.", "The rest of the states lies in shells that aren't named, such as most elements' outer s, or in no orbital, as between the atoms. Most metals' empty p shells aren't projected on, so their neighbours' counts and shares take in part of that weight.", "These states are calculated without spin–orbit coupling, which would split In 5p."], "caution": "The crystal's structure or ground state is in some doubt; see the notes after the results.", "values": {"filled_shells": {"Cu 3d": {"electrons_per_atom": 9.7, "centre_eV": -3.56, "lower_mark_eV": -4.5, "upper_mark_eV": -2.6}, "In 5s": {"electrons_per_atom": 1.3, "centre_eV": -5.77, "lower_mark_eV": -8.8, "upper_mark_eV": -1.7}, "In 5p": {"electrons_per_atom": 2.3, "centre_eV": -3.44, "lower_mark_eV": -7.6, "upper_mark_eV": -0.6}}, "states_at_the_fermi_level_per_eV_per_atom": 0.32, "mean_states_per_eV_per_atom_in_ranges_from_the_fermi_level": {"−1.5 to 0 eV": 0.34, "−0.3 to 0 eV": 0.33, "0 to 0.3 eV": 0.3, "0 to 1.5 eV": 0.3}, "shares_at_the_fermi_level_percent": {"In 5p": 59, "Cu 3d": 16, "In 5s": 13, "the rest": 13}, "states_at_the_fermi_level_per_eV_per_atom_of_its_element": {"Cu 3d": 0.1, "In 5s": 0.083, "In 5p": 0.38}}, "structure": {"cell": {"a": 5.317, "c": 4.5}, "sites": [["Cu", "3f", 0.5, 0, 0], ["In", "1a", 0, 0, 0], ["In", "2d", "1/3", "2/3", 0.5]], "relaxed_in": "r²SCAN", "starting_structure": "a calculated one from the Alexandria database"}, "ground_state": {"method": "r²SCAN", "program": "our DFT code", "energy_above_hull_meV_per_atom": 0, "magnetic_order": "none"}, "notes_on_the_results": {"notes": ["Within 1.5 eV of the Fermi level the density of states, per eV and atom and averaged over about 0.1 eV, is highest (0.51) at −1.40 eV. Within 1.5 eV of the Fermi level it is lowest (0.24) at −0.70 eV.", "The remaining notes are on the crystal's structure and ground state.", "Learned potentials relaxed some other structures of this formula and put them higher, and DFT didn't calculate them, so one may still be lower."]}, "run_times": {"this_property": ["Our DFT code, r²SCAN single point with density of states (6 atoms, 8×8×8 k-mesh, 2,940-point k-mesh for the density of states): 23 s on 4 vCPUs (AMD EPYC)."]}}